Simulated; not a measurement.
{"material": "amorphous Hf oxynitride with 35% N", "nominal_atomic_percent": {"Hf": 37.01, "N": 22.05, "O": 40.94}, "how_its_cells_were_made": "The learned potential PET-MAD-S 1.6 cooled 6 melts of about 100 atoms (starting temperature 4400 to 4500 K) at 96 to 300 K/ps, with its pressure corrected to DFT's, to 45% of their starting temperature, and then to 300 K in a few ps. VASP, in r²SCAN+rVV10 without spin, then relaxed each glass's atoms and volume at 0 K. Springs kept the hot anions from pairing. So fast a quench leaves more disorder than a real glass has, and the composition may really crystallise or unmix.", "cell": "Number 2 of 6. One cell's values scatter about the glass's.", "atoms_in_the_cell": {"Hf": 37, "N": 22, "O": 41}, "structure": {"method": "A learned potential's quench, last relaxed in r²SCAN+rVV10 by our DFT code.", "cubic_cell_side_angstrom": 10.659, "positions_angstrom": {"Hf": [[3.02, 1.14, 3.41], [7.18, 5.14, 0.64], [7.15, 4.93, 4.14], [3.31, 9.76, 5.91], [0.62, 1.7, 6.35], [1.39, 7.35, 5.56], [3.26, 1.76, 8.28], [9.86, 2.88, 0.05], [0.36, 10.16, 4.25], [2.27, 2.83, 0.43], [4.61, 10.41, 0.42], [9.57, 7.38, 3.29], [9.99, 4.84, 5.55], [2.56, 8.19, 8.83], [8.29, 1.81, 6.06], [2.83, 4.31, 5.51], [7.48, 8.15, 9.48], [1.29, 4.68, 8.4], [4.14, 6.54, 0.45], [6.02, 10.07, 7.49], [1.72, 8.95, 1.39], [9.16, 10.37, 1.36], [4.19, 7.37, 3.76], [8.76, 8.09, 6.55], [10.54, 10.55, 8.96], [6.92, 8.13, 1.93], [4.84, 4.34, 8.8], [6.42, 9.85, 4.19], [10.32, 7.14, 9.94], [5.25, 2.16, 5.65], [7.06, 1.82, 2.4], [10.45, 2.58, 3.27], [1.41, 5.5, 2.14], [5.17, 6.85, 6.87], [8.46, 4.72, 8.4], [4.33, 4.13, 2.53], [6.94, 1.53, 9.54]], "N": [[1.43, 6.58, 9.09], [2.84, 3.64, 9.3], [10.26, 8.43, 5.17], [4.41, 0.67, 6.93], [9.32, 8.68, 8.48], [5.21, 8.82, 2.64], [0.91, 9.06, 10.14], [0.5, 3.66, 1.55], [10.53, 9.23, 2.45], [6.19, 10.03, 9.56], [9.85, 1.11, 4.73], [2.97, 4.79, 1.05], [7.82, 3.44, 10.13], [10.32, 4.41, 9.45], [2.47, 8.52, 4.33], [7.47, 10.33, 2.35], [6.97, 1.3, 7.51], [9.46, 3.37, 6.83], [1.93, 0.54, 5.19], [8.33, 6.25, 9.84], [3.89, 2.93, 4.3], [6.46, 3.81, 2.47]], "O": [[7.97, 6.22, 2.26], [6.84, 1.3, 4.4], [9.0, 1.88, 1.84], [2.95, 5.35, 3.68], [6.81, 7.94, 7.55], [0.94, 3.43, 4.72], [4.13, 6.4, 8.85], [5.09, 8.55, 5.36], [1.78, 8.71, 7.0], [8.57, 6.23, 4.91], [6.87, 3.49, 5.53], [7.51, 9.78, 5.98], [3.33, 0.89, 10.11], [3.08, 10.34, 1.87], [4.56, 0.27, 4.36], [6.38, 5.28, 7.79], [3.35, 6.37, 6.05], [1.95, 3.04, 7.02], [4.34, 3.65, 6.83], [3.64, 8.58, 10.56], [9.37, 6.15, 7.2], [2.68, 7.26, 1.87], [9.76, 0.73, 7.31], [3.64, 2.32, 1.8], [1.14, 5.4, 6.4], [8.52, 8.64, 0.55], [7.75, 8.26, 3.78], [1.06, 1.07, 2.71], [1.57, 0.6, 7.95], [5.07, 6.13, 2.27], [5.34, 4.81, 0.03], [4.25, 8.72, 7.64], [9.01, 3.86, 3.95], [0.4, 6.13, 3.94], [0.67, 1.63, 10.23], [5.95, 1.28, 0.84], [8.96, 0.72, 10.14], [5.64, 6.06, 4.92], [0.04, 6.81, 1.31], [5.19, 2.43, 9.1], [6.15, 7.24, 0.22]]}}, "density": {"method": "The volume that VASP's r²SCAN+rVV10 gave after the learned potential's quench.", "known_error": "It was 4% from the measured density (root mean square) in 45 oxide glasses and dense films.", "g_per_cm3": 10.4}, "thermal_conductivity": {"method": "Calculated by the harmonic theory of Allen and Feldman, in r²SCAN+rVV10 without spin, by our plane-wave PAW DFT code. That relaxed the cell's atoms again at its volume, to 0.003 eV/Å, and found its force constants by perturbation theory, at 500 eV and Γ. They were interpolated to 4×4×4 wavevectors, with the long-ranged forces of the Born charges. A mode's diffusivity sums its couplings to the others by the heat flux, and we gave that sum's delta function a Gaussian's standard deviation of 1.1 meV, which is four spacings of the lower half of the modes. The modes have Bose–Einstein statistics, and the structure is frozen at every temperature. Anharmonicity, the long free paths of sound waves, any electrons' heat and a film's interfaces are left out.", "known_error": "It usually reads low, and it failed its check on films. For about 55 bulk oxide glasses at room temperature, it gave a median 0.8 of the measured value, and 0.65 to 1.1 for eight in ten. About a quarter of those were measured as diffusivities, which we multiplied by our own heat capacities. For 19 oxide and nitride films the median was 0.8 too, but that range was 0.5 to 1.6, and it predicted the changes between one laboratory's films no better than assuming none. In–Zn and In–Ga–Zn oxides read 0.45 to 0.75, and no oxide of Hf or Zr could be checked. Other temperatures are nearly unchecked, and the cold values can be much lower still, as Si₃N₄'s was at 100 K.", "at_300_k_w_per_m_k": 0.875, "along_x_y_and_z_at_300_k_w_per_m_k": [0.907, 0.837, 0.88], "by_temperature_w_per_m_k": {"100 K": 0.43, "150 K": 0.59, "200 K": 0.716, "250 K": 0.808, "300 K": 0.875, "400 K": 0.958, "500 K": 1.01, "600 K": 1.03}}, "dielectric_response": {"method": "Perturbation theory in r²SCAN+rVV10 by our DFT code, on a shifted 2×2×2 mesh, with the ions' part from the harmonic modes at Γ. One soft mode can dominate that part in a cell.", "known_error": "These weren't themselves checked against measurements. In 356 oxide cells both constants were a median 2% above those of a method in VASP, whose static constant erred by about 25% against measured oxides. That one was 1.6 to 1.8 times too high for five of nine films with much La or Zr, and only 0.4 to 0.6 of the four highest measured constants, those of Nb₂O₅, SrTa₂O₆, LaLuO₃ and a bismuth borate.", "electronic_dielectric_constant": 5.78, "static_dielectric_constant": 27.9, "mean_born_charges_e": {"Hf": 5.0, "N": -3.34, "O": -2.72}}, "notes_on_the_results": {"remarks": ["1 of the 6 melts showed Bragg peaks at first, and ended amorphous only when cooled again, faster."]}, "run_times": ["r²SCAN+rVV10 relaxation, perturbation theory with a field and Allen–Feldman sums in our DFT code (100 atoms): 907 s on 16 vCPUs (AMD EPYC)."]}